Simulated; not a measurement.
{"what": "the F 1s, Si 2p, Ti 2p and O 1s XPS lines at a defect", "defect": "F in place of O", "place": "2.0 Å from the electrode's outer plane at interface 1", "stack": "amorphous SiO₂ between TiN(001) electrodes with 1.7 more O per nm²", "series": ["XPS lines: Impurities in place of O at interface 1, in a stack of amorphous SiO₂ between TiN(001) electrodes with 1.7 more O per nm², by the element", "XPS lines: F in place of O at the interface, for amorphous SiO₂ between electrodes, by the electrode"], "model": "The clean cell has 266 atoms and an area of 116 Å², with sides of 10.8 and 10.8 Å. It repeats the electrode and the oxide with no vacuum, so it's a shorted capacitor with two interfaces, whose outer planes of metal are 20.8 Å apart. The electrode is 5 atomic planes of rock-salt TiN(001). It has r²SCAN's lattice. The oxide has 2 O atoms beyond its formula for each interface. The learned potential PET-MAD melted the oxide and cooled it over 19 ps to its bulk's density, with springs that kept the electrode whole, the silica fully bonded and the layers from mixing. r²SCAN took the lowest of 2 such stacks, tried 14 local disturbances on it (none of the last round lowered it by over 0.06 eV), and relaxed its atoms and period. It is one model, and a real interface has many structures. A barrier comes from a straight line through the oxide's inner potentials, extended towards the metal, though in a glass they can bend. ", "method": "XPS binding energies by ΔSCF in VASP 6.6.1, with plane waves to 420 eV and PAW potentials, in the meta-GGA r²SCAN, the meta-GGA LAK and the GGA PBEsol, each self-consistent. A binding energy is the total energy with one core electron taken from one atom, less the ground state's, with the atoms held. The valence electrons relax about the hole. The hole is spherical and has no spin, and the other core electrons are frozen, so there are no multiplets, spin–orbit splittings, satellites or widths. The structures were relaxed beforehand in our DFT code's r²SCAN. The runs have the one k-point (¼, ¼, 0), 0.2 eV of Gaussian smearing and no spin. The electron goes to the Fermi level, so the cell stays neutral. The hole's periodic images are removed by this study's own model of a Gaussian charge between grounded plates, with the oxide's calculated optical permittivity. The metal's electrons screen the hole, partly on its own atom, whose gain is counted in the bands within about 1 eV of the Fermi level. Holes are made only in the metal and within about 5.5 Å of it, since in so small a cell a further one and its images can pull the oxide's conduction band down to the Fermi level. The defect has the lowest form that a search found near its site, from starts that were built by rule or proposed by learned potentials. It's named as it was built, and its bonds show what it became. Only a few of the added and near atoms have a hole. Most near ones were picked for a bond to an added atom or for the largest change of their potential in our DFT code, so they aren't typical. The Fermi level sets its charge. Its own images are removed by that model too, with the static permittivity and a charge that is fitted to the far atoms' levels. The PAW files are F, N, O, Si_GW and Ti_sv. Where mixing didn't settle, a run went on by direct minimisation, and any error from FEXCP is that first try's.", "known_errors": "Against measurements, this study's HSE06 values (r²SCAN's at metals) were off on average by 0.32 eV (28.4%) in 55 shifts of atoms at interfaces or defects (with the right sign in 50 of the 51 of 0.3 eV or more), 0.33 eV (12.1%) in 16 shifts between layers (with the right sign in 16 of the 16 of 0.3 eV or more) and 0.42 eV (42% of a typical shift of 1 eV) in 38 lines counted from another element's or from a metal's Fermi level. Our marks are 25% with nine right signs in ten for each of the first two groups, and 0.5 eV for the third. By those, the first misses. Without GeO₂'s values, whose miss led us to change Ge's PAW file, the first group was 0.29 eV (26.6%) off, and the first misses. 49 more measured values have no calculated one. A measured peak's assignment to a bonding is itself often inferred, and some were measured on another shell, as Ga's and Ge's 3d. Of the shifts in the first two groups, Si's 36 were 0.20 eV (10.8%) off; O's 12 were 0.50 eV (32.1%) off. As a test of the frozen core, HSE06's shifts between gas molecules were set against all-electron ΔSCF in PySCF: F 1s was, on average over 9 shifts, 0.05 eV (3%) off, mostly too large; Si 2p was, on average over 5 shifts, 0.26 eV (12%) too large; Ti 2p was, in one shift, 0.29 eV (7%) too large; O 1s was, on average over 15 shifts, 0.02 eV (1%) off. The oxide's binding energies include this model's interface dipole, and are probably too high: against 18 measurements, such stacks' barriers for electrons in our DFT code's HSE06 were 0.8 eV off on average (25%) with oxidised interfaces and 1.3 eV (42%) with stoichiometric ones, mostly too low. In r²SCAN, in two stacks on Ru, a 4 × 4 mesh of k-points lowered the metal's line by 0.12 to 0.13 eV, which can be most of a metal atom's shift, and six of the oxide's by up to 0.06 eV (6% of a shift of 1 eV). In four stacks, twice the area moved eight of the oxide's lines by −0.07 to +0.12 eV. It raised most those whose hole draws part of an electron into the oxide, as happens where the barrier is low. ", "conventions": "A shift is positive where the binding energy is higher, and counts from a layer's mean line in the clean stack: Si 2p and O 1s from that of the amorphous SiO₂ and Ti 2p from that of the electrode. A mean line is that of the layer's regular inner atoms, with their mean initial state and the mean screening of up to three of them. In the oxide they are those 3 to 5.5 Å from the metal, which screens them more than it would a thick film, and so unevenly that this zero is uncertain by a few tenths of an eV. A shift's initial-state part is that of the core's Kohn–Sham level in the ground state, and its final-state part is the rest, which comes from how the hole is screened. Each binding energy is calculated as a difference from the same line in a gas, and put on an absolute scale by the measured F 1s at 694.23 eV in HF (as given in Huang, J. Chem. Theory Comput., 20, 7990, 2024), Si 2p at 107.3 eV in SiH₄ (as given in Ozaki, arXiv:1607.05544, 2016), Ti 2p₃/₂ at 465.4 eV in TiCl₄ (as given in Kahk, Faraday Discuss., 236, 364, 2022) and O 1s at 539.9 eV in H₂O (as given in Huang, J. Chem. Theory Comput., 20, 7990, 2024). A shift uses no measured value. Bader charges are our DFT code's, in r²SCAN, without the hole. Atoms keep their numbers in the clean stack. A depth counts from the plane that divides two layers, which an interface's own atoms can lie on either side of. Added atoms follow the last. A change is an atom's binding energy with the defect, less its own in the clean stack. Places in Å count from the defect's centre, with z across the layers.", "mean_lines_of_the_clean_stack": [{"line": "Ti 2p", "layer": "electrode", "inner_atoms": 13, "of_which_a_hole_counts_in_the_mean": 1, "shift_eV": "the zero", "Ti 2p₃/₂ binding energy from the Fermi level, eV": {"r²SCAN": 455.09, "LAK": 454.97, "PBEsol": 455.55}, "standard_deviation_of_their_initial_state_shifts_in_PBEsol_eV": 0.05}, {"line": "Si 2p", "layer": "amorphous SiO₂", "inner_atoms": 13, "of_which_a_hole_counts_in_the_mean": 3, "shift_eV": "the zero", "Si 2p binding energy from the Fermi level, eV": {"r²SCAN": 103.73, "LAK": 103.95, "PBEsol": 103.39}, "standard_deviation_of_their_initial_state_shifts_in_PBEsol_eV": 0.28, "part of the line that is screening by the other layers, in the continuum model, eV": -0.71}, {"line": "O 1s", "layer": "amorphous SiO₂", "inner_atoms": 26, "of_which_a_hole_counts_in_the_mean": 3, "shift_eV": "the zero", "O 1s binding energy from the Fermi level, eV": {"r²SCAN": 532.74, "LAK": 532.86, "PBEsol": 532.63}, "standard_deviation_of_their_initial_state_shifts_in_PBEsol_eV": 0.2, "part of the line that is screening by the other layers, in the continuum model, eV": -0.71}], "the_same_atoms_in_the_clean_stack": [{"atom": "Si259", "place": "2.1 Å into the amorphous SiO₂ from the electrode's outer plane at interface 1", "bonds_angstrom": {"O142": 1.614, "O241": 1.643, "O236": 1.677, "N112": 1.713}, "bader_charge": 3.28, "Si 2p shift, eV": {"r²SCAN": -0.54, "LAK": -0.55, "PBEsol": -0.49}, "parts_of_PBEsol's_shift_eV": {"initial_state": 0.24, "final_state": -0.73}, "Si 2p binding energy from the Fermi level, eV": {"r²SCAN": 103.19, "LAK": 103.39, "PBEsol": 102.9}, "its_gain_of_electrons_with_the_hole_in_r²SCAN": 0.06}, {"atom": "Ti116", "place": "in the electrode's outer plane at interface 1", "bonds_angstrom": {"N82": 2.017, "N122": 2.024, "N106": 2.089, "N111": 2.115, "O241": 2.147, "N112": 2.369}, "bader_charge": 1.88, "Ti 2p shift, eV": {"r²SCAN": 0.06, "LAK": 0.08, "PBEsol": 0.01}, "parts_of_PBEsol's_shift_eV": {"initial_state": 0.02, "final_state": -0.01}, "Ti 2p₃/₂ binding energy from the Fermi level, eV": {"r²SCAN": 455.16, "LAK": 455.05, "PBEsol": 455.56}}, {"atom": "O236", "place": "2.2 Å into the amorphous SiO₂ from the electrode's outer plane at interface 1", "bonds_angstrom": {"Si164": 1.648, "Si259": 1.677, "Ti123": 2.262}, "bond_angles_degrees": [90, 125, 130], "bader_charge": -1.67, "O 1s shift, eV": {"r²SCAN": 0.78, "LAK": 0.78, "PBEsol": 0.76}, "parts_of_PBEsol's_shift_eV": {"initial_state": 1.22, "final_state": -0.46}, "O 1s binding energy from the Fermi level, eV": {"r²SCAN": 533.52, "LAK": 533.64, "PBEsol": 533.39}, "its_gain_of_electrons_with_the_hole_in_r²SCAN": 0.0}], "with_the_defect": [{"place": "2.0 Å into the amorphous SiO₂ from the electrode's outer plane at interface 1", "new_bonds_angstrom": {"Ti116–F267": 2.21, "Ti124–Si259": 2.57, "Ti125–O176": 1.98, "Si185–F267": 1.65}, "broken_bonds_angstrom": {"Ti129–O176": 3.32}, "atoms_with_a_hole": [{"atom": "F267", "which": "added", "place": "2.0 Å into the amorphous SiO₂ from the electrode's outer plane at interface 1", "bonds_angstrom": {"Si185": 1.649, "Ti116": 2.213}, "bond_angles_degrees": [128], "bader_charge": -0.89, "F 1s binding energy from the Fermi level, eV": {"r²SCAN": 687.23, "LAK": 687.42, "PBEsol": 686.98}, "its_gain_of_electrons_with_the_hole_in_r²SCAN": 0.0}, {"atom": "Si259", "which": "3.4 Å from the defect's centre", "place": "2.0 Å into the amorphous SiO₂ from the electrode's outer plane at interface 1", "bonds_angstrom": {"O142": 1.663, "O236": 1.755, "N112": 1.904, "Ti124": 2.573}, "bader_charge": 1.92, "Si 2p shift, eV": {"r²SCAN": -2.24, "LAK": -2.31, "PBEsol": -1.97}, "parts_of_PBEsol's_shift_eV": {"initial_state": -0.56, "final_state": -1.41}, "Si 2p binding energy from the Fermi level, eV": {"r²SCAN": 101.49, "LAK": 101.64, "PBEsol": 101.42}, "its_gain_of_electrons_with_the_hole_in_r²SCAN": 0.03, "change_eV": {"r²SCAN": -1.7, "LAK": -1.76, "PBEsol": -1.48}, "parts_of_PBEsol's_change_eV": {"initial_state": -0.8, "final_state": -0.68}}, {"atom": "Ti116", "which": "bonded to the added F", "place": "in the electrode's outer plane at interface 1", "bonds_angstrom": {"N82": 2.013, "N122": 2.054, "N111": 2.099, "N106": 2.136, "N112": 2.157, "F267": 2.213}, "bader_charge": 1.93, "Ti 2p shift, eV": {"r²SCAN": 0.29, "LAK": 0.3, "PBEsol": 0.22}, "parts_of_PBEsol's_shift_eV": {"initial_state": 0.29, "final_state": -0.07}, "Ti 2p₃/₂ binding energy from the Fermi level, eV": {"r²SCAN": 455.38, "LAK": 455.27, "PBEsol": 455.77}, "change_eV": {"r²SCAN": 0.22, "LAK": 0.23, "PBEsol": 0.21}, "parts_of_PBEsol's_change_eV": {"initial_state": 0.27, "final_state": -0.06}}, {"atom": "O236", "which": "3.3 Å from the defect's centre", "place": "2.1 Å into the amorphous SiO₂ from the electrode's outer plane at interface 1", "bonds_angstrom": {"Si164": 1.637, "Si259": 1.755, "Ti123": 2.181}, "bond_angles_degrees": [91, 128, 137], "bader_charge": -1.67, "O 1s shift, eV": {"r²SCAN": -0.03, "LAK": -0.06, "PBEsol": 0.01}, "parts_of_PBEsol's_shift_eV": {"initial_state": 0.8, "final_state": -0.79}, "O 1s binding energy from the Fermi level, eV": {"r²SCAN": 532.71, "LAK": 532.8, "PBEsol": 532.64}, "its_gain_of_electrons_with_the_hole_in_r²SCAN": 0.0, "change_eV": {"r²SCAN": -0.81, "LAK": -0.84, "PBEsol": -0.75}, "parts_of_PBEsol's_change_eV": {"initial_state": -0.42, "final_state": -0.33}}], "near_atoms_angstrom": {"F267": [0.0, 0.0, 0.0], "Si185": [1.19, 0.87, 0.74], "Ti116": [-0.67, 0.11, -2.11], "O249": [0.88, 0.4, 2.27], "O171": [0.74, 2.39, 0.25], "N122": [1.34, 0.55, -2.15], "O202": [-0.42, -1.83, 1.88], "O176": [2.66, 0.64, 0.15], "N111": [-0.29, -1.96, -2.05], "O142": [-2.64, -0.07, 1.3], "O138": [-1.27, 2.23, 1.78], "Si253": [0.23, -0.91, 3.04], "N106": [-1.16, 2.18, -2.05], "Ti129": [1.78, -1.55, -2.19], "O236": [-2.34, -2.28, 0.07], "N112": [-2.76, -0.31, -1.74], "Si164": [-1.27, -2.95, 1.12], "Si259": [-3.32, -0.84, 0.0]}, "PBEsol's initial-state changes of the near atoms' lines, with no hole, eV": {"Si185 2p": 0.36, "Ti116 2p": 0.27, "O249 1s": 0.22, "O171 1s": 0.12, "N122 1s": -0.11, "O202 1s": -0.11, "O176 1s": 0.26, "N111 1s": 0.1, "O142 1s": -0.31, "O138 1s": -0.04, "Si253 2p": 0.18, "N106 1s": 0.07, "Ti129 2p": -0.77, "O236 1s": -0.42, "N112 1s": 0.16, "Si164 2p": -0.1}}], "agreement_of_the_functionals_on_the_changes": {"margin": 0.1, "all methods": {"on_each_atom's_sign": {"agree": 3, "disagree": 0}, "on_each_pair's_order": {"agree": 3, "disagree": 0}}, "LAK against r²SCAN": {"on_each_atom's_sign": {"agree": 3, "disagree": 0}, "on_each_pair's_order": {"agree": 3, "disagree": 0}, "mean_difference": -0.0267, "mean_absolute_difference_as_percent_of_the_mean_size": 3.7, "mean_absolute_difference_in_changes_between_atoms_as_percent_of_their_mean_size": 3.6}, "PBEsol against r²SCAN": {"on_each_atom's_sign": {"agree": 3, "disagree": 0}, "on_each_pair's_order": {"agree": 3, "disagree": 0}, "mean_difference": 0.09, "mean_absolute_difference_as_percent_of_the_mean_size": 10.6, "mean_absolute_difference_in_changes_between_atoms_as_percent_of_their_mean_size": 12.0}}, "median minutes for one hole on 32 CPUs, with each functional starting from the last one's orbitals": {"PBEsol": 11.6, "r²SCAN": 5.8, "LAK": 6.0}, "run_times": ["single points of the ground state in VASP, in PBEsol, then r²SCAN, then LAK, 2 runs (266 atoms): 2,322 to 2,598 s each on 32 vCPUs (AMD EPYC).", "single points with a core hole in VASP, in PBEsol, then r²SCAN, then LAK, 14 runs (266 atoms): 1,004 to 2,036 s each on 32 vCPUs (AMD EPYC, Intel Xeon)."]}